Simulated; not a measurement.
{"formula": "MgRuSbO6", "space_group": "P4_2nm", "property": "band gap and magnetic moments under pressure", "method": {"name": "r²SCAN, from cells of slightly less and more volume with the shape and atoms relaxed, at 0 K", "program": "dft", "known_error": "In our tests of r²SCAN on nine mostly stiff crystals without moments, the gap's dE/d ln V was on average 1.0 eV from the measured one and its dE/dP 7 meV per GPa, though a soft crystal's error per GPa can be many times that, and those tests say nothing of a magnet's slopes."}, "notes": ["The slopes leave out spin–orbit coupling, which can change them.", "The remaining notes are on the crystal's structure and ground state.", "The magnetic orders were compared without spin–orbit coupling, which is strong on Ru, and can change which is lowest.", "r²SCAN can choose the wrong magnetic order, or give one to a crystal that really has none."], "caution": "The crystal's structure or ground state is in some doubt; see the notes after the results.", "structure": {"cell": {"a": 4.647, "c": 9.152}, "sites": [["Mg", "2a", 0, 0, 0], ["Ru", "2a", 0, 0, 0.3308], ["Sb", "2a", 0, 0, 0.6684], ["O", "4c", 0.1878, 0.1878, 0.4971], ["O", "4c", 0.1969, 0.1969, 0.1738], ["O", "4c", 0.2012, 0.2012, 0.8288]], "relaxed_in": "r²SCAN", "starting_structure": "a calculated one from the Alexandria database"}, "values": {"gap_slope_with_pressure_meV_per_GPa": -7.0, "gap_slope_with_log_volume_eV": 1.33, "least_direct_gap_slope_with_log_volume_eV": 1.19, "log_moment_slope_with_log_volume": 0.12, "hydrostatic_bulk_modulus_GPa": 189}, "ground_state": {"method": "r²SCAN", "program": "dft", "energy_above_hull_meV_per_atom": 40, "band_gap_eV": 0.61, "band_gap_with_spin_orbit_eV": 0.6, "magnetic_order": "antiferromagnetic"}, "notes_on_the_results": {"notes": ["With 2% less and more volume (steps of 0.02 in ln V), and the shape and atoms relaxed, in the same magnetic order, the pressure changes by +3.97 and −3.60 GPa, which is a bulk modulus of 189 GPa. Each 1% of volume changes a by 0.39% and c by 0.23%.", "The r²SCAN gap changes by −27 meV when squeezed and by +26 meV when stretched, so dE/d ln V is 1.33 eV and dE/dP is −7.0 meV per GPa.", "The least direct gap changes by −24 meV when squeezed and by +23 meV when stretched, so its dE/d ln V is 1.19 eV and its dE/dP is −6.3 meV per GPa.", "The integral of the spin density's size, which is 0.33 μB per atom, changes by −0.23% when squeezed and by +0.24% when stretched, so d ln m/d ln V is 0.12.", "The remaining notes are on the crystal's structure and ground state.", "Without a U, the gap in r²SCAN of a compound with moments on an open d shell can be several times too narrow."]}, "run_times": {"this_property": ["r²SCAN relaxation in a fixed cell, 5 runs (36 atoms, 100 k-points, spin-polarised): from 27 s (1 step) to 62 s (5 steps) on 16 vCPUs (AMD EPYC), summing to 3.6 min.", "r²SCAN single point with band energies, 3 runs (36 atoms, 100 k-points, bands at 32 k-points, spin-polarised): 37 to 39 s each on 16 vCPUs (AMD EPYC), summing to 1.9 min.", "Together these used 89 vCPU-minutes."]}}